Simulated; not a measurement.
{"formula": "SrPb2Sb2", "space_group": "R-3m", "property": "optical response and colour of a metal", "method": {"name": "r²SCAN+rVV10", "program": "dft", "known_error": "In our tests on 21 metals, its reflectance near 633 nm missed the measured one by 4 percentage points in the median, but by 19 to 28 in copper, TiN and AuAl₂, and in an earlier test by 38 in VN."}, "notes": ["The spectrum is that of independent particles, without local fields or spin–orbit coupling. The free electrons' damping isn't calculated, but taken as 0.1 eV. The transitions between bands are smeared by 0.1 eV, and their lifetimes, which would smooth peaks and dips, are left out.", "A reflectance is a flat surface's at normal incidence, and the colour is that of its mirror reflection in daylight. They and ε are means over polarisations. The film is free-standing and has that mean ε, and the sunlight is AM1.5G. The sphere is far smaller than the wavelength, and a value for a range is a mean over photon energy.", "Local fields would change ε most for light polarised perpendicular to its layers.", "The remaining notes are on the crystal's structure and ground state.", "The ground state's two gaps alone don't show whether spin–orbit coupling has inverted the bands."], "caution": "Some of these results are doubtful; see the notes after them.", "structure": {"cell": {"a": 4.569, "c": 28.608}, "sites": [["Sr", "3a", 0, 0, 0], ["Pb", "6c", 0, 0, 0.209], ["Sb", "6c", 0, 0, 0.4052]], "relaxed_in": "r²SCAN+rVV10", "starting_structure": "a calculated one from the Alexandria database"}, "values": {"unscreened_plasma_energy_of_free_electrons_eV": null, "polarisation_of_plasmon_and_onset": "none, as they are those of the mean ε", "lowest_plasmon_eV": null, "interband_onset_eV": null, "reflectance_percent": {"450 nm": 58, "550 nm": 51, "633 nm": 49, "650 nm": 49}, "permittivity_at_633_nm": {"ε1": 23, "ε2": 19}, "interband_ε2": {"0.5 eV": 2.3, "0.75 eV": 2.2, "1 eV": 3.7, "1.25 eV": 9.8, "1.5 eV": 12, "2 eV": 20, "3 eV": 26, "5 eV": 3.2}, "colour_CIELAB": {"L*": 77, "a*": 1, "b*": -6, "C*": 6}, "sunlight_absorbed_by_an_opaque_piece_percent": 51, "daylight_through_a_10_nm_film_percent": 17, "width_of_hyperbolic_range_eV": 0.0, "absorption_of_a_small_sphere_in_water_um2_per_um3": {"400 to 700 nm": 6.5, "700 to 1350 nm": 1.7}, "mean_interband_ε2_from_800_to_2500_nm": 6.1}, "ground_state": {"method": "r²SCAN+rVV10", "program": "dft", "energy_above_hull_meV_per_atom": 0, "magnetic_order": "none"}, "notes_on_the_results": {"notes": ["In this method it is a semimetal, whose few free carriers depend on how the Fermi level is smeared. Their plasma energy comes out about 0.2 eV (0.3 across c and 0.1 along c), which is too rough to count as a value, and the plasmon gets none either.", "Up to 8 eV, the mean ε₂ of the transitions between bands has a local peak of 29 at 2.8 eV. It is already over 1 at 0.3 eV, the lowest energy that is looked at, so no onset is given.", "At 633 nm, by axis, ε is 26 + 24i across c and 16 + 9.7i along c. Depending on the polarisation, it reflects 53% across c and 41% along c, a contrast of 13 points by the unrounded values.", "The absorption of a small sphere of it in water has no strong, clear peak between 0.5 and 5 eV, but rises to 103 μm² per μm³ by 5 eV. The sphere's plasmon needs ε₁ near −3.5 and a small ε₂.", "From 2.77 eV to 3.39 eV, ε₁ is negative for one polarisation and positive for another. But to count as hyperbolic it has to be larger in size than ε₂ in both, and no such range is 0.05 eV wide. Within that stretch it comes nearest at 3.16 eV, where ε is −6.6 + 22i across c and 9.9 + 29i along c.", "The remaining notes are on the crystal's structure and ground state.", "The ground state's bands, in r²SCAN+rVV10, touch or overlap only slightly, and that functional can close a real gap."]}, "run_times": {"this_property": ["r²SCAN+rVV10 single point with independent-particle optics (5 atoms, 432 k-points, 86 bands, k·p interpolation between the k-points): 80 s on 4 vCPUs (Intel Xeon)."]}}